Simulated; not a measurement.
{"formula": "Ti2CuSn", "space_group": "P4/mmm", "property": "Bader charges", "method": {"name": "r²SCAN, with Bader's analysis of the density", "program": "our DFT code", "known_error": "In our tests on over 100 crystals, our DFT code's and VASP's mean charges of an element differed by 0.01 e in the median, and by about 0.3 e at most, in perchlorates, where our DFT code's match a calculation with all the electrons."}, "notes": ["A Bader charge is not an oxidation state: in a salt it's usually smaller, and in an alloy it also counts how the atoms share the space.", "Our own script averages the atoms' charges, and gives any maximum of the density on a bond between two like atoms of a non-metal or metalloid to those atoms.", "Electrons between the atoms, as in an electride, count as an atom's unless the density has a maximum there.", "The values leave out spin–orbit coupling.", "The remaining notes are on the crystal's structure and ground state.", "r²SCAN can give a metal moments that are too large, or that the real one lacks, and can choose the wrong order."], "values": {"mean_charges_e": {"Ti": 0.99, "Cu": -0.94, "Sn": -1.03}, "mean_basin_volumes_Å3": {"Ti": 12.4, "Cu": 17.6, "Sn": 24.2}}, "structure": {"cell": {"a": 3.985, "c": 4.202}, "sites": [["Ti", "2e", 0, 0.5, 0.5], ["Cu", "1a", 0, 0, 0], ["Sn", "1c", 0.5, 0.5, 0]], "relaxed_in": "r²SCAN", "starting_structure": "a calculated one from the Alexandria database"}, "ground_state": {"method": "r²SCAN", "program": "our DFT code", "energy_above_hull_meV_per_atom": 36, "magnetic_order": "antiferromagnetic"}, "run_times": {"this_property": ["Our DFT code, r²SCAN single point with Bader charges (8 atoms, 648 k-points, spin-polarised): 22 s on 4 vCPUs (AMD EPYC)."]}}